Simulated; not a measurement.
{"formula": "SrNi4C", "space_group": "P6/mmm", "property": "orbital make-up of the electronic states", "method": {"name": "r²SCAN, with Löwdin's projections of the states", "program": "our DFT code", "known_error": "In our tests on 61 crystals, our DFT code and VASP agreed within 0.05 eV on a centre and 1 point on a share nine times in ten, but another choice of orbitals often changes a share by 10 to 60% of itself, and typically moves a centre by 0.1 eV, or by 0.3 for an early metal's d and 0.7 for a metal's p."}, "notes": ["Our DFT code projects the states on free atoms' orbitals, made orthogonal by Löwdin's method, and our own script averages over energy, so counts and shares are approximate.", "A shell's centre is the mean energy of the middle 80% of its filled states, over all its element's atoms, and its marks are the means around their 10% and 90% points. Its count includes its share of the bonds, so a formally empty shell has one too.", "Energies are from the Fermi level, and states are counted down to −12 eV, or −17 for C 2p. A shell may have gaps between its marks, so its centre is a mean and needn't be a level. Weight in a distant band can pull a mark far out, and the centre too.", "Densities of states are of both spins, and are converged to about 5%, except beside narrow peaks and in dips. Those at the Fermi level are averaged over about 0.1 eV, so beside a steep edge they take in its tail.", "The rest of the states lies in shells that aren't named, such as most elements' outer s, or in no orbital, as between the atoms. Most metals' empty p shells aren't projected on, so their neighbours' counts and shares take in part of that weight.", "The empty d shell of Sr is projected on for the shares, and not for the counts.", "The d shell of Sr is wide enough to take in part of the neighbours' states, so its weight at the Fermi level can be too high."], "caution": "The crystal's structure or ground state is in some doubt; see the notes after the results.", "values": {"filled_shells": {"Ni 3d": {"electrons_per_atom": 8.8, "centre_eV": -1.98, "lower_mark_eV": -3.8, "upper_mark_eV": -0.6}, "C 2p": {"electrons_per_atom": 3.6, "centre_eV": -5.39, "lower_mark_eV": -6.8, "upper_mark_eV": -1.8}}, "states_at_the_fermi_level_per_eV_per_atom": 0.59, "mean_states_per_eV_per_atom_in_ranges_from_the_fermi_level": {"−1.5 to 0 eV": 1.43, "−0.3 to 0 eV": 0.84, "0 to 0.3 eV": 0.63, "0 to 1.5 eV": 0.4}, "shares_at_the_fermi_level_percent": {"Ni 3d": 78, "C 2p": 9, "Sr 4d": 3, "the rest": 10}, "states_at_the_fermi_level_per_eV_per_atom_of_its_element": {"Sr 4d": 0.12, "Ni 3d": 0.68, "C 2p": 0.31}}, "structure": {"cell": {"a": 5.143, "c": 6.643}, "sites": [["Sr", "1a", 0, 0, 0], ["Sr", "1b", 0, 0, 0.5], ["Ni", "2c", "1/3", "2/3", 0], ["Ni", "6i", 0.5, 0, 0.3075], ["C", "2d", "1/3", "2/3", 0.5]], "relaxed_in": "r²SCAN", "starting_structure": "a calculated one, made by putting other elements into a structure from the Materials Project or the Crystallography Open Database and relaxing it with the learned potential PET-OMat"}, "ground_state": {"method": "r²SCAN", "program": "our DFT code", "energy_above_hull_meV_per_atom": 75, "magnetic_order": "antiferromagnetic"}, "notes_on_the_results": {"notes": ["Within 1.5 eV of the Fermi level the density of states, per eV and atom and averaged over about 0.1 eV, is highest (2.72) at the lower end of that range. Within 1.5 eV of the Fermi level it is lowest (0.13) at +0.80 eV.", "The remaining notes are on the crystal's structure and ground state.", "DFT often gives a metal weak moments that the real one lacks, so this one's may not be real."]}, "run_times": {"this_property": ["Our DFT code, r²SCAN single point with density of states, 2 runs (24 atoms, 192 k-points, 1,125-point k-mesh for the density of states, spin-polarised): 57 to 58 s each on 16 vCPUs (AMD EPYC).", "Of these, the runs added for the analysis of the shells (methods run: r²SCAN) used 15 vCPU-minutes.", "Of these, the runs added for the analysis of the Fermi level (methods run: r²SCAN) used 15 vCPU-minutes.", "A calculation may also rest on runs that weren't added for it."]}}